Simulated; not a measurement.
{"material": "amorphous Si₆₁Sr₃₉ oxynitride with 14% N", "family": "silicate glasses and oxynitrides", "design": {"base": "Si", "second": "Sr", "second_percent": 39, "third": null, "third_percent": 0, "fourth": null, "fourth_percent": 0, "nitrogen": 14}, "nominal_atomic_percent": {"N": 8.41, "O": 51.66, "Si": 24.35, "Sr": 15.57}, "method": "The learned potential PET-MAD-S 1.6 cooled 6 melts of about 96 atoms (starting temperature 3600 to 4400 K) at 80 to 96 K/ps, with its pressure corrected to DFT's, to 45% of their starting temperature, and then to 300 K in a few ps. r²SCAN+rVV10 then relaxed each glass's atoms and volume at 0 K. Springs kept the hot anions from pairing. So fast a quench leaves more disorder than a real glass has, and the composition may really crystallise or unmix. VASP then calculated the cells in r²SCAN+rVV10 at one k-point, without spin. A cell counts as relaxed if no force is over 0.15 eV/Å. A learned potential proposes how the ions follow a strain or a field, and directions in which it slides are pinned. That can leave one cell's modulus a fifth too high. The moduli are Voigt's averages, an upper bound. Neighbours are counted within 1.32 times the cation's usual distance to its three nearest anions, and their means are over the cations. The mean bond length averages each kind of bond's median. The formation energy is from the elements' crystals and molecules, whose runs had their own cutoff and k-meshes, with no correction. The electrons' responses are plain r²SCAN's. The spectrum is of independent electrons on a finer mesh, with the empty bands raised by HSE06's shift. Tauc's line is fitted where α is 30,000 to 200,000 per cm, and no gap is given where it ends well below the cells' lowest transitions. The index is at 633 nm, from ε∞ in a finite field, with that spectrum's dispersion.", "check_against_measurements": {"summary": "Against measurements on dense films and bulk glasses of oxides and oxynitrides, this method's mean error, and its root-mean-square error in a change, were: density 1% low and 5% (45 cases); Young's modulus 18% low and 21% (29 cases); index 1% high and 3% (34 cases); dielectric constant κ 3% low and 37% (76 cases); Tauc gap 13% low and 23% (31 cases, and 1 with no value). Over amorphous materials of all sorts, they were 1% high and 2% for 50 bond lengths, and 1% high and 13% for 53 coordination numbers. No formation energy or thermal conductivity was compared.", "properties": {"density": {"bar": "met", "least_change_taken_as_resolved": "12%"}, "Young's modulus": {"bar": "missed, with an error in a change of 21% (23% among films), against a bar of 11% and 64% for predicting no change", "least_change_taken_as_resolved": "26%"}, "refractive index": {"bar": "missed, with an error in a change of 4.1% among films, against a bar of 3.5% and 19% for predicting no change", "least_change_taken_as_resolved": "7%"}, "dielectric constant κ": {"bar": "missed, with an error in a change of 37% (45% among films), against a bar of 15% and 90% for predicting no change", "least_change_taken_as_resolved": "57%"}, "Tauc gap": {"bar": "missed, with an error in a change of 23%, against a bar of 9% and 39% for predicting no change", "least_change_taken_as_resolved": "26%"}, "mean bond length": {"bar": "missed, with an error in a change of 2.7% among films, against a bar of 2% and 22% for predicting no change", "least_change_taken_as_resolved": "4%"}, "mean coordination number": {"bar": "missed, with an error in a change of 13% (15% among films), against a bar of 10% and 69% for predicting no change", "least_change_taken_as_resolved": "17%"}}}, "density_g_per_cm3": {"mean": 3.482, "standard_error": 0.03, "cells": 6}, "youngs_modulus_gpa": {"mean": 81.106, "standard_error": 2.823, "cells": 6}, "refractive_index": {"mean": 1.678, "standard_error": 0.007, "cells": 4}, "static_dielectric_constant": {"mean": 8.632, "standard_error": 0.437, "cells": 4}, "tauc_gap_ev": {"mean": 5.341, "standard_error": 0.033, "cells": 4}, "mean_coordination": {"mean": 5.16, "standard_error": 0.051, "cells": 6}, "mean_bond_length_angstrom": {"mean": 2.154, "standard_error": 0.006, "cells": 6}, "formation_energy_ev_per_atom": {"mean": -2.882, "standard_error": 0.005, "cells": 6}, "reuss_lower_bound_on_youngs_modulus_gpa": 72.043, "neighbours": {"N": {"Si": {"number": 2.208, "median_distance_angstrom": 1.689}, "Sr": {"number": 1.583, "median_distance_angstrom": 2.712}}, "O": {"Si": {"number": 1.537, "median_distance_angstrom": 1.64}, "Sr": {"number": 1.83, "median_distance_angstrom": 2.599}}, "Si": {"N": {"number": 0.752, "median_distance_angstrom": 1.689}, "O": {"number": 3.27, "median_distance_angstrom": 1.64}}, "Sr": {"N": {"number": 0.844, "median_distance_angstrom": 2.712}, "O": {"number": 6.1, "median_distance_angstrom": 2.599}}}, "spectrum": {"note": "Near and below the gap it includes the defect states that so fast a quench leaves.", "photon_energy_ev": [4.3, 4.8, 5.3, 5.8, 6.3, 6.8, 7.3, 7.8, 8.3], "epsilon_2": [0.002, 0.009, 0.039, 0.11, 0.234, 0.484, 0.753, 1.095, 1.455]}, "notes_on_the_results": {"remarks": ["HSE06's highest filled and lowest empty levels at Γ, which may be a defect's, lie 4.09, 4.21, 4.45, 4.47 eV apart in the cells. It puts the six levels on each side of the gap 0.99 eV further apart, on average, than r²SCAN does.", "Tauc's line is fitted to the cells' mean r²SCAN spectrum of independent electrons, raised by that much, where α is 30,000 to 200,000 cm⁻¹. α first reaches 10,000 cm⁻¹ at 5.60 eV and 100,000 cm⁻¹ at 6.95 eV.", "The cells' own indices are 1.659, 1.685, 1.693, 1.675, and those cells' mean density is 3.466 g/cm³."]}, "run_times": ["melt and quench on the learned potential PET-MAD-S 1.6 (with VASP's single points, to correct its pressure), 6 runs (95 to 98 atoms): 4,272 to 8,316 s each on 4 vCPUs (AMD EPYC, Intel Xeon).", "r²SCAN+rVV10 relaxation in VASP, 6 runs (95 to 98 atoms): 289 to 593 s each on 16 vCPUs (AMD EPYC, Intel Xeon).", "r²SCAN response to a field in VASP, 4 runs (95 to 98 atoms): 743 to 1,677 s each on 16 vCPUs (AMD EPYC, Intel Xeon).", "r²SCAN+rVV10 force constants in VASP, 4 runs (95 to 98 atoms): 478 to 762 s each on 16 vCPUs (AMD EPYC, Intel Xeon).", "r²SCAN+rVV10 elastic constants in VASP, 6 runs (95 to 98 atoms): 659 to 1,120 s each on 16 vCPUs (AMD EPYC, Intel Xeon).", "HSE06 levels in VASP, 4 runs (95 to 98 atoms): 175 to 214 s each on 16 vCPUs (AMD EPYC, Intel Xeon).", "r²SCAN optical spectrum in VASP, 4 runs (95 to 98 atoms): 380 to 832 s each on 16 vCPUs (AMD EPYC, Intel Xeon)."]}